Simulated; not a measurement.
{"material": "amorphous In₁₂Te₈₈", "family": "selector and phase-change alloys", "design": {"base": "Te", "second": "In", "second_percent": 12, "third": null, "third_percent": 0, "fourth": null, "fourth_percent": 0}, "nominal_atomic_percent": {"In": 12.0, "Te": 88.0}, "method": "A learned potential (a NEP) made 4 melts of about 100 atoms at 1400 K. The DFT code then cooled them on r²SCAN+rVV10's own forces, from 1200 to 300 K at 14 K/ps under 0.3 GPa, at Γ, with large-core PAW datasets, a cutoff of 300 eV, a smearing of 0.15 eV, steps of 12 fs and a loose convergence of the electrons. It then relaxed the atoms and the volume at 0 K, with its usual datasets. The load was chosen to bring six trial glasses near their measured densities when a learned potential cooled them. So fast a quench leaves more disorder than a real glass has, and the composition may really crystallise or unmix. The DFT code calculated the cells in r²SCAN+rVV10 at Γ, without spin. A cell counts as relaxed if no force is over 0.15 eV/Å. A learned potential proposes how the ions follow a strain or a field, and directions in which it slides are pinned. That can leave one cell's modulus a fifth too high. The moduli are Voigt's averages, an upper bound. Neighbours are counted within 0.4 Å of the sum of their covalent radii but not across four-membered rings, and their means are over the atoms. The mean bond length averages each kind of bond's median. The formation energy is from the elements' crystals, in the same build and at the same cutoff but on their own k-meshes, with no correction. The electrons' responses are plain r²SCAN's. ε∞ and the Born charges are by perturbation theory, on a shifted 2×2×2 mesh. The spectrum is the DFT code's, of independent electrons on a 2×2×2 mesh, with the empty bands raised by HSE06's shift. Tauc's line is fitted where α is 100,000 to 400,000 per cm. The index is at 1550 nm, from that spectrum alone. The index leaves out the defects' absorption, below the Tauc gap or under 0.25 eV in r²SCAN. From that cut up to the foot of the range of Tauc's fit, or to 0.2 eV above the cut if that is higher, ε₂ is capped by a curve of Tauc's form, (1 − cut/E)², which is scaled to meet the spectrum there, so that ε₂ falls to zero with no step. That shape is a choice. The index's standard error holds the cut and the cap still. A nearly gapless cell's index can be a fifth from the others'. The gap between a cell's HSE06 levels is left out where its gap at Γ in r²SCAN+rVV10 is under 0.25 eV, as such a cell may have a lower state with spin. In plain r²SCAN the mean gap of the cells whose HSE06 gaps are given is 0.61 eV at Γ, but 0.40 eV on the spectrum's mesh, so a gap at Γ can overstate a cell's band gap.", "check_against_measurements": "None of these values has been checked against measurements.", "density_g_per_cm3": {"mean": 5.72, "standard_error": 0.046, "cells": 4}, "youngs_modulus_gpa": null, "refractive_index": {"mean": 4.426, "standard_error": 0.116, "cells": 4}, "static_dielectric_constant": {"mean": 32.709, "standard_error": 2.867, "cells": 2}, "tauc_gap_ev": {"mean": 0.754, "standard_error": 0.036, "cells": 4}, "mean_coordination": {"mean": 2.625, "standard_error": 0.019, "cells": 4}, "mean_bond_length_angstrom": {"mean": 2.844, "standard_error": 0.003, "cells": 4}, "formation_energy_ev_per_atom": {"mean": -0.013, "standard_error": 0.003, "cells": 4}, "reuss_lower_bound_on_youngs_modulus_gpa": null, "neighbours": {"In": {"Te": {"number": 4.271, "median_distance_angstrom": 2.855}}, "Te": {"In": {"number": 0.582, "median_distance_angstrom": 2.855}, "Te": {"number": 1.818, "median_distance_angstrom": 2.838}}}, "spectrum": {"note": "Near and below the gap it includes the defect states that so fast a quench leaves. There one cell's transition can dominate, and so coarse a mesh can exaggerate it. Points that those lowest transitions dominate are left out.", "photon_energy_ev": [0.8, 1.3, 1.8, 2.3, 2.8, 3.3, 3.8], "epsilon_2": [1.758, 9.433, 17.434, 19.599, 18.202, 14.704, 10.158]}, "each_cells_hse06_gap_between_levels_at_gamma_ev": [null, 1.061, 1.025, 0.486], "hse06_shift_of_the_spectrum_ev": 0.3, "each_cells_refractive_index": [4.503, 4.087, 4.449, 4.646], "notes_on_the_results": {"why_null": "Values of youngs_modulus_gpa and reuss_lower_bound_on_youngs_modulus_gpa that aren't known to be sound are left out.", "remarks": ["Cell 1 gave no response to a field. Its gap in r²SCAN is under 0.25 eV, at Γ or on a 2×2×2 mesh, which is too narrow for a response to a field.", "Cell 4 gave no response to a field. Its gap in r²SCAN is under 0.25 eV, at Γ or on a 2×2×2 mesh, which is too narrow for a response to a field.", "HSE06's highest filled and lowest empty levels at Γ may be a defect's.", "HSE06's shift is how much further apart it puts the six levels on each side of the gap, on average, than r²SCAN does.", "Tauc's line is fitted to the cells' mean r²SCAN spectrum of independent electrons, raised by HSE06's shift, where α is 100,000 to 400,000 cm⁻¹.", "The cells that have a spectrum have a mean density of 5.720 g/cm³.", "These cells' mean spectrum absorbs at the index's wavelength (α is about 20,000 cm⁻¹, before any cap), so that figure is the real part.", "The index depends on the place and the shape of its cut. With a linear ramp from 0.2 eV below the cut to 0.2 eV above it, in place of the cap, it would be 4.409."]}, "run_times": ["melt and quench on a learned NEP in LAMMPS, and an anneal on PET-MAD-S 1.6, of which only 4 hot melts are used here, 6 runs (100 atoms): 695 to 1,395 s each on 4 vCPUs (AMD EPYC, Intel Xeon).", "r²SCAN+rVV10 dynamics in the DFT code, for one of a quench's four stages, 16 runs (100 atoms): 155 to 259 s each on one H100.", "r²SCAN+rVV10 relaxation, 4 runs (100 atoms): 211 to 1,455 s each on 8 vCPUs (AMD EPYC, Intel Xeon).", "r²SCAN optical spectrum and HSE06 levels in the DFT code, 4 runs (100 atoms): 132 to 461 s each on 16 vCPUs (AMD EPYC, Intel Xeon).", "r²SCAN+rVV10 elastic constants in the DFT code, with the ions' moves proposed by the learned potential PET-MAD-S 1.6, 4 runs (100 atoms): 158 to 306 s each on 16 vCPUs (AMD EPYC).", "r²SCAN response to a field in the DFT code, 2 runs (100 atoms): 29 to 40 s each on one H100.", "r²SCAN+rVV10 force constants in the DFT code, along moves proposed by the learned potential PET-MAD-S 1.6, 2 runs (100 atoms): 119 to 272 s each on 16 vCPUs (AMD EPYC, Intel Xeon)."]}